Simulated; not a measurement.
{"formula": "Tl3YAs2O6", "space_group": "P-3m1", "property": "band gap", "method": {"name": "HSE06, without phonons or spin–orbit coupling, but for the values that name the coupling", "program": "dft", "known_error": "In our tests on 56 compounds of Tl, Pb or Bi, HSE06 without spin–orbit coupling missed the measured gap by 0.5 eV on average, and was usually too wide."}, "notes": ["The change that spin–orbit coupling makes to the gap is from HSE06 made self-consistent with it.", "In our tests on 16 gaps under 4 eV, HSE06 with the coupling was 0.2 eV narrower than measured on average, and it can be 1 eV narrower in an ionic crystal."], "structure": {"cell": {"a": 5.931, "c": 7.263}, "sites": [["Tl", "1a", 0, 0, 0], ["Tl", "2d", "1/3", "2/3", 0.3212], ["Y", "1b", 0, 0, 0.5], ["As", "2d", "1/3", "2/3", 0.789], ["O", "6i", 0.1808, 0.8192, 0.6769]], "relaxed_in": "r²SCAN", "starting_structure": "a calculated one from the Alexandria database"}, "values": {"band_gap_eV": 3.52, "gap_type": "indirect, but nearly direct", "valence_top_at": "M", "conduction_bottom_at": "L", "least_direct_gap_eV": 3.53, "least_direct_gap_at": "M", "band_gap_with_spin_orbit_eV": 3.22, "gap_type_with_spin_orbit": "indirect", "least_direct_gap_with_spin_orbit_eV": 3.33}, "ground_state": {"method": "r²SCAN", "program": "dft", "energy_above_hull_meV_per_atom": 13, "band_gap_eV": 2.95, "band_gap_with_spin_orbit_eV": 2.63, "magnetic_order": "none"}, "run_times": {"this_property": ["HSE06 single point with band energies, 2 runs (12 atoms, bands at 2 k-points): 7 s (18 k-points) and 33 s (4×4×4 k-mesh) on 16 vCPUs.", "HSE06+SOC single point with band energies (12 atoms, 18 k-points, bands at 2 k-points): 2.1 min on 16 vCPUs (Intel Xeon).", "Together these used 44 vCPU-minutes."]}}